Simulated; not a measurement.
{"formula": "Ca2BiGaO6", "space_group": "P2_1/c", "property": "point defect", "of": {"defect": "Tm on Ca's site"}, "method": {"name": "r²SCAN supercell at one k-point, searched from several starting structures in PBEsol, corrected for its size, and set against HSE06's band edges, with the 4f electrons of Tm held in the core, as many as Tm³⁺ has", "program": "VASP 6.6.1, with our DFT code for the band edges and the permittivity, and pydefect 0.10.1 for the correction", "known_error": "This sort of defect wasn't checked systematically, but donors' levels deeper than 0.1 eV were 0.4 eV from measured ones on average, and anion vacancies' 0.6 eV; any level at which the 4f shell of Tm gains or loses an electron is missing, and so is any charge that needs one; formation energies were 0.5 eV off for Schottky and Frenkel pairs, nearly all in halides, and a like calculation of neutral oxygen vacancies was 0.8 eV off."}, "notes": ["Charges from +1 to −1 were calculated, in a supercell of 80 atoms whose images lie 11.0 Å apart. There, at one mean-value k-point, away from Γ, VASP relaxed ten defect structures with PBEsol, and then, with r²SCAN, the best at each charge that the defect held. A relaxation stops, often at its first step in the second functional, once it is predicted to gain under 4 meV more in the first or 8 meV in the second, and that gain is counted. One that runs out of steps may have up to 50 meV left. The size correction (after Kumagai and Oba) uses a static permittivity of 17 to 24 by axis.", "Only the nearest neighbours are listed, so longer bonds may be left out. In such a compound of Bi, HSE06's gap may be too wide as well as too narrow, and the levels' depths err with it. The edges' error also passes into the formation energies of charged states, and of those with a shallow or localised carrier.", "The remaining notes are on the crystal's structure and ground state.", "The gap in r²SCAN is typically 20 to 30% too narrow, by our tests."], "caution": "Some of these results are doubtful; see the notes after them.", "values": {"host_band_gap_eV": 2.75, "stable_charges": [1, 0], "further_charges_may_be_stable": true, "transition_levels": [{"charges": "+1/0", "above_valence_band_eV": 2.72, "below_conduction_band_eV": 0.02, "kind": "shallow donor"}], "formation_energy_with_fermi_level_at_valence_band_top_eV": {"+1": -1.59, "0": 1.14}, "formation_energy_with_fermi_level_in_mid_gap_eV": -0.21, "growth_for_these_energies": {"chemical_potentials_from_elements_at_0_K_eV": {"Tm": -9.97, "Ca": -6.48}, "in_equilibrium_with": ["the phases into which the crystal would decompose, in its place", "solid Ca₄Bi₂O₉ (structure by analogy)", "solid Ca₂Bi₂O₇ (structure by analogy)", "solid CaGa₂O₄ from the Materials Project", "solid Bi₂Ga₄O₉ from the Materials Project", "solid Tm₃Ga₅O₁₂ from the Materials Project"]}}, "structure": {"cell": {"a": 5.487, "b": 5.65, "c": 9.539, "beta": 124.71}, "sites": [["Ca", "4e", 0.2663, 0.0554, 0.7512], ["Bi", "2a", 0, 0, 0], ["Ga", "2d", 0.5, 0, 0.5], ["O", "4e", 0.1553, 0.0369, 0.2575], ["O", "4e", 0.2585, 0.6955, 0.0529], ["O", "4e", 0.3626, 0.2083, 0.0536]], "relaxed_in": "r²SCAN", "starting_structure": "a calculated one from the Alexandria database"}, "ground_state": {"method": "r²SCAN", "program": "our DFT code", "energy_above_hull_meV_per_atom": 8, "magnetic_order": "none"}, "notes_on_the_results": {"notes": ["Aligned by the mean electrostatic potential, HSE06's valence-band top lies 0.78 eV below r²SCAN's, and its conduction-band bottom 0.08 eV above r²SCAN's, whose gap is 1.89 eV with the supercell's settings. These values leave out spin–orbit coupling, which widens the ground state's gap by 0.02 eV. Unless it is said below, a deep level stays put while those edges move, so its depth changes by that edge's shift.", "The level (+1/0) is shallow: no deeper state of its electron was found by a search that began in PBEsol, and a hydrogen-like model with a calculated band mass of 0.62 free-electron masses binds it by roughly 0.023 eV.", "At a charge of +1, it has 8 O at 2.26 to 2.62 Å, where Ca had 8 O at 2.33 to 2.80 Å.", "By these energies the crystal can't form from O₂ at 1000 K and 1 bar (−1.10 eV for O), so, of the growths that its competing phases allow, the one that needs the least of that gas is taken, whether or not it is the best. These energies put the crystal 8 meV per atom above its competing phases of other formulas, which is within the functional's error, so it is taken as level with them, which narrows the chemical potentials' range or fixes them.", "The 4f electrons of Tm are held in the core, so any band edge, level or trapping that they would bring is left out. At a charge of −1 the extra electrons spread widely from each of the search's usual starting structures that settled in PBEsol, whose conduction band lies too low. So four distorted starting structures were relaxed again at a k-point where that band lies 0.27 eV higher. None gave a settled structure with those electrons localised in the gap. A DX centre isn't ruled out.", "With the Fermi level less than 1.59 eV above the valence-band top its energy is below zero, so it would form until it had pushed the Fermi level back."]}, "run_times": {"this_property": ["Our DFT code, r²SCAN single point (20 atoms, 36 k-points): 17 s on 4 vCPUs (Intel Xeon).", "Our DFT code, HSE06 single point with band energies (20 atoms, 40 k-points, bands at 3 k-points): 2.1 min on 16 vCPUs (Intel Xeon).", "Our DFT code, r²SCAN single point with band energies (20 atoms, 72 k-points, bands at 4 k-points): 31 s on 4 vCPUs (Intel Xeon).", "Our DFT code, r²SCAN DFPT Γ-point phonons, permittivity and Born charges with their ground state (20 atoms, 75 k-points, further k-points of its own for the field's response): 2.8 min on 16 vCPUs (Intel Xeon).", "pydefect, finite-size charge corrections, 9 runs: 2 to 3 s each on 4 vCPUs (AMD EPYC), summing to 19 s.", "Its runs, timed or not, include those on the perfect crystal, and any on an element, but not those behind its hull of competing phases."]}}